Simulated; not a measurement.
{"formula": "HfZrGe2Sb2", "space_group": "P4mm", "property": "optical response and colour of a metal", "method": {"name": "r²SCAN", "program": "dft", "known_error": "In our tests on 21 metals, its reflectance near 633 nm missed the measured one by 4 percentage points in the median, but by 19 to 28 in copper, TiN and AuAl₂, and in an earlier test by 38 in VN."}, "notes": ["The spectrum is that of independent particles, without local fields or spin–orbit coupling. The free electrons' damping isn't calculated, but taken as 0.1 eV. The transitions between bands are smeared by 0.1 eV, and their lifetimes, which would smooth peaks and dips, are left out.", "A reflectance is a flat surface's at normal incidence, and the colour is that of its mirror reflection in daylight. They and ε are means over polarisations. The film is free-standing and has that mean ε, and the sunlight is AM1.5G. The sphere is far smaller than the wavelength, and a value for a range is a mean over photon energy.", "The lowest plasmon is taken as the first energy at which ε₁ rises through zero with an ε₂ under 2, or under 5 if that zero is sharp. The strongest peak of energy loss can lie far higher. Over 8 eV ε₁ often grazes zero, so the plasmon can be many eV wide, and another zero could have counted. Its energy hasn't been tested against measurement."], "structure": {"cell": {"a": 3.811, "c": 8.649}, "sites": [["Hf", "1a", 0, 0, 0], ["Zr", "1b", 0.5, 0.5, 0.4979], ["Ge", "2c", 0.5, 0, 0.2473], ["Sb", "1a", 0, 0, 0.639], ["Sb", "1b", 0.5, 0.5, 0.8621]], "relaxed_in": "r²SCAN", "starting_structure": "a calculated one from the Open Quantum Materials Database"}, "values": {"unscreened_plasma_energy_of_free_electrons_eV": 4.52, "least_unscreened_plasma_energy_over_polarisations_eV": 2.5, "polarisation_of_plasmon_and_onset": "across c", "lowest_plasmon_eV": 17.53, "interband_onset_eV": null, "reflectance_percent": {"450 nm": 52, "550 nm": 50, "633 nm": 50, "650 nm": 49}, "permittivity_at_633_nm": {"ε1": 14, "ε2": 21}, "interband_ε2": {"0.5 eV": 17, "0.75 eV": 14, "1 eV": 15, "1.25 eV": 15, "1.5 eV": 15, "2 eV": 21, "3 eV": 20, "5 eV": 15}, "colour_CIELAB": {"L*": 76, "a*": 1, "b*": -2, "C*": 2}, "sunlight_absorbed_by_an_opaque_piece_percent": 49, "daylight_through_a_10_nm_film_percent": 21, "width_of_hyperbolic_range_eV": 0.0, "absorption_of_a_small_sphere_in_water_um2_per_um3": {"400 to 700 nm": 9.6, "700 to 1350 nm": 5.4}, "mean_interband_ε2_from_800_to_2500_nm": 15}, "ground_state": {"method": "r²SCAN", "program": "dft", "energy_above_hull_meV_per_atom": 1, "magnetic_order": "none"}, "notes_on_the_results": {"notes": ["The free electrons' plasma energy is 4.52 eV (5.3 across c and 2.5 along c). The plasmon is given for light polarised across c, where the crystal conducts best. That polarisation's ε₁ first rises through zero at 1.13 eV, but with an ε₂ of 16 that is too damped to count as a plasmon. The lowest zero that is sharp, or has little loss, is the plasmon at 17.53 eV.", "Up to 8 eV, the mean ε₂ of the transitions between bands has local peaks of 22 at 2.7 eV and 19 at 4.5 eV. For light polarised across c, the ε₂ of the transitions between bands is already over 1 at 0.3 eV, the lowest energy that is looked at, so no onset is given. A clear window, in which it stays under 1 just above the plasmon, is looked for only where the plasmon lies under 5 eV.", "At 633 nm, depending on the polarisation, it reflects 51% across c and 47% along c, a contrast of 4 points.", "The absorption of a small sphere of it in water has no strong, clear peak between 0.5 and 5 eV, but rises to 34 μm² per μm³ by 5 eV. The sphere's plasmon needs ε₁ near −3.5 and a small ε₂.", "From 0.44 eV to 1.13 eV, ε₁ is negative for one polarisation and positive for another, and that is the widest of several such stretches. But to count as hyperbolic it has to be larger in size than ε₂ in both, and no such range is 0.05 eV wide. Within that stretch it comes nearest at 0.81 eV, where ε is −18 + 19i across c and 15 + 16i along c."]}, "run_times": {"this_property": ["r²SCAN single point with independent-particle optics (6 atoms, 486 k-points, 96 bands, k·p interpolation between the k-points): 78 s on 4 vCPUs (AMD EPYC)."]}}